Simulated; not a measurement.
{"material": "ZnS with Mg on 50% of the cation sites, stress-free", "series": ["Wurtzites with 24 Mg on cation sites, in a cell of 48 formula units, stress-free: the host changes", "ZnS with n Mg on cation sites, in a cell of 48 formula units, stress-free: the number n changes", "ZnS with 24 X on cation sites, in a cell of 48 formula units, stress-free: the element X changes"], "method": "Plane-wave PAW DFT in our DFT code, with static nuclei, in a neutral periodic cell of 48 formula units, Zn24Mg24S48. Structures were searched with the learned potential PET-MAD, which also proposed the steps, and relaxed on r²SCAN+rVV10's forces at the k-point (¼, ¼, ¼). Values in r²SCAN, PBEsol and LDA are each relaxed again in that functional, on its own lattice, and HSE06's are single points on the r²SCAN+rVV10 structures. Energies, gaps and charges are taken on four k-points that include Γ, after a search for lower electronic states, which also tries spin in the main method, and in the others if the gap is narrow. A gap is between the last filled and the first empty level there, a defect's included. The smooth cutoff is centred at 570 eV, or 510 eV in HSE06. The cell's size and c/a are free, and it keeps its hexagonal or cubic shape. The cations are in one fixed quasi-random arrangement. Coordinations are Hoppe's effective ones, with their weighted bond lengths. The layered structure is the wurtzite's own cell, relaxed with each column's mean buckling held at zero, so it needn't be a minimum. Rock salt and zinc blende have a quasi-random arrangement of their own. Two cells' levels are lined up by the mean electrostatic potential at their S atoms. There is no vibrational, surface or interface energy.", "known_errors": ["The checks against measurements give mean differences, for r²SCAN+rVV10 unless another method is named. Our marks were set beforehand. A value's is in brackets, and changes between compositions or stresses have to be within 50% of their size, with 80% going the right way.", "The lattice constant a, against AlScN and GaScN films: 0.8% off on 13 values (mark 1%); the changes are 31% off; 9 of 9 go the right way. This met our marks.", "The ratio c/a, against AlScN, AlBN, GaScN and ZnMgO films: 0.9% off on 20 values (mark 1.5%); the changes are 33% off; 12 of 12 go the right way. This met our marks.", "The HSE06 gap, against AlScN, AlBN, AlYN and ZnMgO films: 12% off on 13 values (mark 10%); the changes are 39% off; 7 of 8 go the right way. This missed our marks.", "The dopant's share past which rock salt is lower than wurtzite, against where it first appears in films: 33% off on 4 values (mark 25%). This missed our marks. It's 49% against 35 to 40% in AlScN, 37% against 58% in ZnMgO, and 19% against 30% in AlCrN.", "Other dopants weren't checked, nor the effects of vacancies or strain.", "VASP's r²SCAN+rVV10 differs by 1% on 7 energies (of 339 meV per formula unit on average).", "In undoped crystals, on 33 energies (of 350 meV per formula unit on average), the differences from the RPA are 3% for r²SCAN+rVV10, 5% for r²SCAN, 9% for PBEsol, 6% for LDA and 4% for HSE06.", "A doped cell's stress-free phases are searched twice, the second time harder. So a lower form may remain.", "Another quasi-random arrangement of the dopants changed 36 energies between phases by 5% on average, and 27 meV per formula unit at most."], "energy_over_the_wurtzite_phase_meV_per_formula_unit": {"layered hexagonal (held flat)": {"r²SCAN+rVV10": 202.6, "r²SCAN": 211.8, "PBEsol": 180.2, "LDA": 188.7, "HSE06": 205.1, "methods_agree_on_the_sign": "yes"}, "rock salt": {"r²SCAN+rVV10": 225.8, "r²SCAN": 284.1, "PBEsol": 201.0, "LDA": 194.6, "HSE06": 299.4, "methods_agree_on_the_sign": "yes"}, "zinc blende": {"r²SCAN+rVV10": 4.6, "r²SCAN": 5.1, "PBEsol": 5.2, "LDA": 3.8, "HSE06": 6.9, "methods_agree_on_the_sign": "yes"}}, "lowest_of_these": {"r²SCAN+rVV10": "wurtzite", "r²SCAN": "wurtzite", "PBEsol": "wurtzite", "LDA": "wurtzite", "HSE06": "wurtzite"}, "changes": {"from": "ZnS, stress-free", "the layered hexagonal (held flat) phase's energy over the wurtzite phase's, in meV per formula unit": {"r²SCAN+rVV10": -147.1, "r²SCAN": -137.1, "PBEsol": -161.0, "LDA": -172.9, "HSE06": -130.0, "methods_agree_on_the_sign": "yes"}, "the zinc blende phase's energy over the wurtzite phase's, in meV per formula unit": {"r²SCAN+rVV10": 10.4, "r²SCAN": 10.4, "PBEsol": 10.8, "LDA": 10.7, "HSE06": 10.1, "methods_agree_on_the_sign": "yes"}, "the wurtzite phase's gap, in eV": {"r²SCAN+rVV10": 0.56, "r²SCAN": 0.57, "PBEsol": 0.5, "LDA": 0.5, "HSE06": 0.46, "methods_agree_on_the_sign": "yes"}, "the wurtzite phase's last filled and first empty levels, in eV": {"HSE06": [-0.75, -0.28]}}, "phases": {"wurtzite": {"search": "PET-MAD relaxed 51 starts, of which 51 kept this phase, and r²SCAN+rVV10 refined 2.", "r²SCAN+rVV10": {"a_A": 3.902, "c_A": 6.341, "c_over_a": 1.625, "mean_u": 0.3768, "least_and_most_buckling_of_a_column_A": [0.73, 0.84], "volume_per_cation_site_A3": 41.81, "by_element": {"Zn": {"coordination": 4.0, "bond_A": 2.343, "bader_charge_e": 0.98}, "Mg": {"coordination": 4.0, "bond_A": 2.431, "bader_charge_e": 1.68}, "S": {"coordination": 4.0, "bond_A": 2.383, "bader_charge_e": -1.33}}}, "r²SCAN": {"a_A": 3.915, "c_A": 6.361}, "PBEsol": {"a_A": 3.9, "c_A": 6.33}, "LDA": {"a_A": 3.857, "c_A": 6.267}, "gap_eV": {"r²SCAN+rVV10": 3.34, "r²SCAN": 3.35, "PBEsol": 2.66, "LDA": 2.69, "HSE06": 3.96}}, "layered hexagonal (held flat)": {"r²SCAN+rVV10": {"a_A": 4.116, "c_A": 5.477, "c_over_a": 1.331, "mean_u": 0.5, "least_and_most_buckling_of_a_column_A": [0.0, 0.0], "volume_per_cation_site_A3": 40.18, "by_element": {"Zn": {"coordination": 3.8, "bond_A": 2.361, "bader_charge_e": 1.01}, "Mg": {"coordination": 4.6, "bond_A": 2.499, "bader_charge_e": 1.69}, "S": {"coordination": 4.1, "bond_A": 2.429, "bader_charge_e": -1.35}}}, "r²SCAN": {"a_A": 4.123, "c_A": 5.526}, "PBEsol": {"a_A": 4.12, "c_A": 5.43}, "LDA": {"a_A": 4.079, "c_A": 5.365}, "gap_eV": {"r²SCAN+rVV10": 2.29, "r²SCAN": 2.34, "PBEsol": 1.71, "LDA": 1.63, "HSE06": 2.92}, "last_filled_and_first_empty_levels'_shifts_from_the_wurtzite_phase_eV": {"HSE06": [0.5, -0.55]}}, "rock salt": {"search": "PET-MAD relaxed 59 starts, of which 59 kept this phase, and r²SCAN+rVV10 refined 6.", "r²SCAN+rVV10": {"a_A": 5.119, "volume_per_cation_site_A3": 33.54, "by_element": {"Zn": {"coordination": 6.0, "bond_A": 2.54, "bader_charge_e": 1.06}, "Mg": {"coordination": 6.0, "bond_A": 2.577, "bader_charge_e": 1.71}, "S": {"coordination": 6.0, "bond_A": 2.558, "bader_charge_e": -1.38}}}, "r²SCAN": {"a_A": 5.136}, "PBEsol": {"a_A": 5.104}, "LDA": {"a_A": 5.052}, "gap_eV": {"r²SCAN+rVV10": 1.24, "r²SCAN": 1.25, "PBEsol": 0.71, "LDA": 0.6, "HSE06": 1.79}, "last_filled_and_first_empty_levels'_shifts_from_the_wurtzite_phase_eV": {"HSE06": [0.47, -1.71]}}, "zinc blende": {"search": "PET-MAD relaxed 51 starts, of which 51 kept this phase, and r²SCAN+rVV10 refined 2.", "r²SCAN+rVV10": {"a_A": 5.508, "volume_per_cation_site_A3": 41.77, "by_element": {"Zn": {"coordination": 4.0, "bond_A": 2.342, "bader_charge_e": 0.97}, "Mg": {"coordination": 4.0, "bond_A": 2.43, "bader_charge_e": 1.67}, "S": {"coordination": 4.0, "bond_A": 2.382, "bader_charge_e": -1.32}}}, "r²SCAN": {"a_A": 5.526}, "PBEsol": {"a_A": 5.503}, "LDA": {"a_A": 5.445}, "gap_eV": {"r²SCAN+rVV10": 3.29, "r²SCAN": 3.3, "PBEsol": 2.6, "LDA": 2.64, "HSE06": 3.91}, "last_filled_and_first_empty_levels'_shifts_from_the_wurtzite_phase_eV": {"HSE06": [-0.01, -0.07]}}}, "r²SCAN+rVV10_structure_of_the_wurtzite_phase": {"cell_A": [[11.706, 0.0, 0.0], [0.0, 13.517, 0.0], [0.0, 0.0, 12.682]], "fractional_positions": {"Zn": "0.9965 0.0042 0.0007; 0.1643 0.2469 0.9983; 0.9955 0.0040 0.5006; 0.1609 0.2508 0.5022; 0.9970 0.1705 0.7508; 0.1619 0.4137 0.7494; 0.9973 0.6661 0.2546; 0.9950 0.4970 0.5039; 0.9966 0.6618 0.7468; 0.3340 0.1701 0.2534; 0.5030 0.4145 0.2527; 0.5050 0.2504 0.4986; 0.5039 0.9201 0.2530; 0.5037 0.9178 0.7493; 0.8337 0.2498 0.9946; 0.6703 0.0016 0.5007; 0.8340 0.2498 0.5057; 0.6694 0.1667 0.7471; 0.8325 0.4162 0.7490; 0.6679 0.4977 0.9987; 0.8333 0.9148 0.2551; 0.6723 0.4983 0.5018; 0.8338 0.7477 0.5004; 0.6717 0.6652 0.7499", "Mg": "0.9982 0.1664 0.2485; 0.1654 0.4142 0.2501; 0.9971 0.4961 0.9963; 0.1615 0.7512 0.0008; 0.1644 0.9189 0.2493; 0.1605 0.7504 0.4990; 0.1633 0.9185 0.7506; 0.3339 0.0035 0.0027; 0.5021 0.2519 0.0008; 0.3346 0.0053 0.4965; 0.3332 0.1668 0.7460; 0.5039 0.4161 0.7465; 0.3330 0.4965 0.0006; 0.5026 0.7499 0.9968; 0.3345 0.6670 0.2514; 0.3327 0.4951 0.4985; 0.5063 0.7518 0.5026; 0.3321 0.6657 0.7491; 0.6711 0.0009 0.9993; 0.6679 0.1655 0.2522; 0.8311 0.4178 0.2501; 0.8363 0.7495 0.9998; 0.6671 0.6677 0.2501; 0.8338 0.9171 0.7450", "S": "0.9916 0.9980 0.1853; 0.1706 0.2453 0.1834; 0.9969 0.1680 0.4416; 0.1571 0.4138 0.4418; 0.9987 0.0092 0.6845; 0.1596 0.2512 0.6865; 0.9987 0.1674 0.9367; 0.1651 0.4088 0.9345; 0.9991 0.5050 0.1880; 0.1604 0.7473 0.1932; 0.9927 0.6602 0.4388; 0.1593 0.9224 0.4411; 0.9981 0.4971 0.6890; 0.1583 0.7477 0.6905; 0.9993 0.6631 0.9303; 0.1607 0.9226 0.9432; 0.3400 0.0047 0.1960; 0.4972 0.2512 0.1932; 0.3322 0.1782 0.4389; 0.5095 0.4147 0.4382; 0.3384 0.9954 0.6883; 0.5067 0.2470 0.6831; 0.3299 0.1713 0.9375; 0.5055 0.4194 0.9372; 0.3391 0.4958 0.1933; 0.5003 0.7581 0.1896; 0.3346 0.6675 0.4432; 0.5076 0.9214 0.4369; 0.3271 0.4943 0.6903; 0.5079 0.7516 0.6948; 0.3310 0.6665 0.9408; 0.5014 0.9192 0.9334; 0.6699 0.9951 0.1918; 0.8323 0.2513 0.1794; 0.6707 0.1666 0.4442; 0.8333 0.4129 0.4432; 0.6634 0.0031 0.6854; 0.8329 0.2515 0.6898; 0.6714 0.1687 0.9322; 0.8270 0.4125 0.9337; 0.6608 0.4988 0.1836; 0.8386 0.7523 0.1923; 0.6730 0.6619 0.4414; 0.8338 0.9151 0.4413; 0.6736 0.5029 0.6857; 0.8346 0.7452 0.6853; 0.6702 0.6604 0.9351; 0.8397 0.9182 0.9361"}}, "run_times": ["one phase's search with PET-MAD, and its r²SCAN+rVV10 relaxations in our DFT code, 6 runs (96 atoms): 107 to 463 s each on 8 vCPUs (AMD EPYC, AMD EPYC 9755, Intel Xeon).", "one route's r²SCAN+rVV10 relaxations and elastic bands in our DFT code, with starts and steps from PET-MAD (96 atoms): 966 s on 8 vCPUs (AMD EPYC 9755).", "r²SCAN+rVV10 single points in our DFT code, with a search for lower electronic states and Bader charges (96 atoms): 1,170 s on 8 vCPUs (AMD EPYC 9755).", "the phases, bands and saddle relaxed again in r²SCAN, in our DFT code, with steps from PET-MAD (96 atoms): 1,026 s on 8 vCPUs (AMD EPYC 9755).", "r²SCAN single points in our DFT code, with a search for lower electronic states (96 atoms): 373 s on 8 vCPUs (AMD EPYC 9755).", "the phases, bands and saddle relaxed again in PBEsol, in our DFT code, with steps from PET-MAD (96 atoms): 847 s on 8 vCPUs (AMD EPYC 9755).", "PBEsol single points in our DFT code, with a search for lower electronic states (96 atoms): 217 s on 8 vCPUs (AMD EPYC 9755).", "the phases, bands and saddle relaxed again in LDA, in our DFT code, with steps from PET-MAD (96 atoms): 703 s on 8 vCPUs (AMD EPYC 9755).", "LDA single points in our DFT code, with a search for lower electronic states (96 atoms): 262 s on 8 vCPUs (AMD EPYC 9755).", "HSE06 single points in our DFT code, with a search for lower electronic states (96 atoms): 73 s on one H100."]}